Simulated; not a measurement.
{"formula": "NbRu2Zn", "space_group": "P4/mmm", "property": "electric field gradients and quadrupole couplings", "method": {"name": "r²SCAN", "program": "dft", "known_error": "In our tests on 74 crystals, 83 quadrupole couplings of various elements lay typically 10% from the measured ones, and within 25% four times in five, though small ones can be far off."}, "notes": ["The gradients are for atoms at rest. Vzz is the tensor's principal value of largest size. A coupling is the size of eQVzz/h, for the isotope's tabulated quadrupole moment Q (Stone, IAEA, INDC(NDS)-0833, 2021)."], "caution": "Some of these results are doubtful; see the notes after them.", "values": {"sites": {"Nb": {"Vzz_1e21_V_per_m2": -2.27, "asymmetry": 0.0, "Vzz_axis": "along c", "isotope": "93Nb", "quadrupole_coupling_size_MHz": 17.6, "highest_NQR_line_MHz": 2.93}, "Ru": {"Vzz_1e21_V_per_m2": -7.65, "asymmetry": 0.11, "isotope": "101Ru", "quadrupole_coupling_size_MHz": 85.1, "highest_NQR_line_MHz": 25.5}, "Zn": {"Vzz_1e21_V_per_m2": 0.04, "asymmetry": 0.0, "isotope": "67Zn", "quadrupole_coupling_size_MHz": 0.125, "highest_NQR_line_MHz": 0.037}}}, "structure": {"cell": {"a": 4.246, "c": 3.205}, "sites": [["Nb", "1a", 0, 0, 0], ["Ru", "2e", 0, 0.5, 0.5], ["Zn", "1c", 0.5, 0.5, 0]], "relaxed_in": "r²SCAN", "starting_structure": "a calculated one from the Open Quantum Materials Database"}, "ground_state": {"method": "r²SCAN", "program": "dft", "energy_above_hull_meV_per_atom": 48, "magnetic_order": "none"}, "notes_on_the_results": {"notes": ["By Löwdin's projections, Nb's d orbitals hold 4.21 electrons, and dxy + dx²−y² − (dxz + dyz)/2 − dz² is −0.09, with z along the axis of Vzz. These counts move charge from anions to cations, so they compare only between sites with like neighbours, and to about 0.03 electron. A positive imbalance makes Vzz more positive, but uneven p orbitals, which aren't counted, often outweigh it.", "At Ru and Zn, a coarser mesh of k-points may change the gradient by up to a quarter, or by 0.04 × 10²¹ V/m² where it is small.", "The remaining notes are on the crystal's structure and ground state.", "The crystal lies 48 meV per atom above another structure of this formula, one from the Materials Project in space group Fm-3m."]}, "run_times": {"this_property": ["r²SCAN single point with electric field gradients (4 atoms, 16,900 k-points): 27 s on 16 vCPUs (Intel Xeon).", "r²SCAN single point with electric field gradients (4 atoms, 6,664 k-points): 12 s on 4 vCPUs (AMD EPYC).", "r²SCAN single point (4 atoms, 3,630 k-points): 56 s on 4 vCPUs (Intel Xeon).", "Together these used 12 vCPU-minutes."]}}